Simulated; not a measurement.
{"formula": "BaZnAsF", "space_group": "P4/nmm", "property": "spin–orbit splittings at the band edges", "method": {"name": "r²SCAN with spin–orbit coupling", "program": "dft", "known_error": "In our tests on 11 semiconductors with no atom heavier than tellurium, r²SCAN's split-off energies were typically 5% under the measured ones (in Carrier and Wei, arXiv:cond-mat/0403409), while its gaps are usually too narrow, and its spin splittings have had only one test against measurement (Sakano et al., arXiv:1205.3005)."}, "notes": ["The bands, and so the gap, were made self-consistent with spin–orbit coupling, with no atom moved.", "The crystal has an inversion, which with time reversal keeps every level twofold, so no band's spins are split."], "values": {"r²SCAN_gap_without_the_coupling_eV": 0.59, "r²SCAN_gap_with_the_coupling_eV": 0.5, "valence_top_at": "Γ", "conduction_bottom_at": "Γ", "valence_spin_splitting_meV": 0, "valence_spin_splitting_coefficient_α_eV_Å": 0, "conduction_spin_splitting_meV": 0, "conduction_spin_splitting_coefficient_α_eV_Å": 0}, "structure": {"origin_choice": 2, "cell": {"a": 4.234, "c": 9.565}, "sites": [["Ba", "2c", 0.25, 0.25, 0.3366], ["Zn", "2a", 0.75, 0.25, 0], ["As", "2c", 0.25, 0.25, 0.8455], ["F", "2b", 0.75, 0.25, 0.5]], "relaxed_in": "r²SCAN", "starting_structure": "a calculated one from the Materials Project"}, "ground_state": {"method": "r²SCAN", "program": "dft", "energy_above_hull_meV_per_atom": 0, "magnetic_order": "none"}, "notes_on_the_results": {"notes": ["Without the coupling, neither edge is a threefold level that lies clear of the other bands, so no split-off energy is given.", "The remaining notes are on the crystal's structure and ground state.", "At its size, the gap in r²SCAN is typically 20 to 40% too narrow, by our tests, and can be under half the real one."]}, "run_times": {"this_property": ["r²SCAN+SOC single point with band energies (8 atoms, 100 k-points, with a search for the band edges): 65 s on 16 vCPUs (Intel Xeon)."]}}